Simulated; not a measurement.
{"formula": "La2Mg4CoCu", "space_group": "Amm2", "property": "surface energy and work function", "of": {"face": "(0 0 1)", "terminations": ["half a plane of La, with La at 0.92 Å and 2 Mg at 1.99 Å beneath it as cut", "half a plane of La, with 2 Mg at 1.23 Å beneath it as cut"]}, "method": {"name": "r²SCAN on a slab", "program": "dft", "known_error": "In our r²SCAN tests on four faces of Fe and Ni, work functions were 0.25 to 1.0 eV too low, and Fe's mean surface energy matched measurement; other magnets' are untested."}, "notes": ["The slab was started in the crystal's magnetic order, and no other was tried at the face.", "The surface stress is rough: in our test on one face of a metal, it went from 0.8 to 1.9 N/m with the mesh and the thickness.", "The moments are sizes, for each element's outermost atoms, however deep those lie. Each is within a sphere whose radius is about 0.4 of its atom's shortest bond, so a change in that bond at the face changes the value by that alone.", "The cut leaves half of one plane on each side, and a face that ends in a whole plane can have very different values.", "The cut breaks 24.8 La–Mg (3.38 to 3.52 Å), 5.5 Mg–Mg (3.33 Å), 2.8 La–Cu (2.88 Å) and 1.4 La–Co (2.27 Å) bonds per nm², for the two new faces together.", "The slab's two sides differ, so its energy and stress are their means, and any pair of numbers is in the order of the terminations.", "The slab is bare and stoichiometric. A learned potential (PET-OMat) chose its cut and starting positions, from which r²SCAN relaxed it, with its middle held. A reconstruction may have been missed, and no other thickness was tried.", "The remaining notes are on the crystal's structure and ground state.", "r²SCAN puts the magnetic metals Cr, Fe and Co too low in energy beside many of their compounds, so one that has been made can seem unstable, most of all where that element is among its competing phases."], "caution": "The crystal's structure or ground state is in some doubt; see the notes after the results.", "values": {"mean_surface_energy_J_per_m2": 0.9, "work_function_eV": [2.7, 2.79], "mean_tensile_surface_stress_averaged_over_directions_N_per_m": 0.9, "outer_atoms_move_out_from_slab_middle_A": [{"La": -0.05}, {"La": -0.24}], "moment_within_spheres_of_topmost_atoms_μB": [{"Co": {"least": 0.01, "greatest": 1.93}}, {"Co": {"least": 0.19, "greatest": 1.09}}], "their_moment_within_spheres_in_the_crystal_μB": [{"Co": 0.6}, {"Co": 0.6}]}, "structure": {"cell": {"a": 8.03, "b": 4.525, "c": 10.111}, "sites": [["La", "2a", 0, 0, 0], ["La", "2b", 0.5, 0, 0.0912], ["Mg", "4c", 0.1925, 0, 0.6964], ["Mg", "4c", 0.2983, 0, 0.3784], ["Co", "2a", 0, 0, 0.2247], ["Cu", "2b", 0.5, 0, 0.8067]], "relaxed_in": "r²SCAN", "starting_structure": "a calculated one from the Open Quantum Materials Database", "slab": {"atoms": 96, "thickness_A": 15.2, "surface_cell": {"a": 9.05, "b": 16.06, "gamma": 90.0}}}, "ground_state": {"method": "r²SCAN", "program": "dft", "energy_above_hull_meV_per_atom": 53, "magnetic_order": "antiferromagnetic"}, "notes_on_the_results": {"notes": ["Another cut of this face gives 0.88 J/m², as the mean of its two sides.", "The remaining notes are on the crystal's structure and ground state.", "Only some starts reach its moments, and DFT often gives such a metal moments that the real one lacks, so this one's may not be real."]}, "run_times": {"this_property": ["The learned potential PET-OMat, first guess at the structure, which DFT may not use (16 atoms): 7 s on 4 vCPUs (AMD EPYC).", "The learned potential PET-OMat, screening and relaxations of candidate slabs, 3 runs (at most 96 atoms): from 1.9 min (1 face) to 4.8 min (12 faces) on 16 vCPUs (AMD EPYC), summing to 8.6 min.", "r²SCAN relaxation in a fixed cell, 5 runs (spin-polarised, cell with vacuum): from 2.7 min to 23 min (both of those: 48 atoms, 16 k-points, 5 steps) on 16 vCPUs, summing to 67 min.", "r²SCAN relaxation in a fixed cell, 2 runs (96 atoms, spin-polarised, cell with vacuum): 23 min (8 k-points, 6 steps) and 32 min (12 k-points, 5 steps) on 32 vCPUs (Intel Xeon).", "r²SCAN single point, 8 runs (spin-polarised): from 79 s (16 atoms, 468 k-points) to 16 min (32 atoms, 70 k-points, cell with vacuum) on 16 vCPUs, summing to 72 min.", "r²SCAN single point, 2 runs (96 atoms, spin-polarised, cell with vacuum): 33 min (18 k-points) and 68 min (24 k-points) on 32 vCPUs (Intel Xeon).", "Together these used 122 vCPU-hours.", "These runs were for 5 cuts of its faces together."]}}